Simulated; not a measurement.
{"formula": "CrNi6Zn3", "space_group": "P2_1/m", "property": "relaxed structure and formation energy", "method": {"name": "r²SCAN", "program": "dft", "known_error": "On magnetic metals in our tests, it missed measured formation enthalpies by 0.08 eV per atom and volumes by 2% on average. Its competing phases and elements may have used any of our builds. Put on one zero, their energies agreed within 0.13 meV per atom in nine of ten, but about one magnetic run in fifty ended in another state."}, "notes": ["A learned potential took the relaxation's first steps, and DFT finished it. No distortion of lower symmetry was looked for, except any that an order of spins or orbitals brings, so the crystal may be unstable against one.", "The hull is built from a list of measured and predicted phases of these elements, in the same method. Most of those were relaxed by a learned potential and then loosely by DFT, which in a few left the potential's cell as it was.", "In our tests the cohesive energies of 22 transition metals missed by 0.4 eV per atom on average, and a compound carries its elements' errors in proportion.", "The states at the Fermi level are averaged over about 0.1 eV.", "A label such as Ni1 counts that element's sites, in the structure's order.", "The formation energy is relative to antiferromagnetic bcc Cr, ferromagnetic fcc Ni and hcp Zn.", "Our list of phases has no other structure of this formula, so none was compared.", "r²SCAN puts the magnetic metals Cr, Fe and Co too low in energy beside many of their compounds, so one that has been made can seem unstable, most of all where that element is among its competing phases. In our tests, the formation energies of CoSb, Co₂P, Zr₂Co, HfCo₂, FeGe, FeSi and Cr₃Si lay about 0.1 to 0.2 eV per atom above measured ones, but those of Pt's alloys with Cr or Fe (CrPt₃, FePt, FePt₃ and Fe₃Pt) lay about as far below.", "r²SCAN can give a metal moments that are too large, or that the real one lacks, and can choose the wrong order."], "caution": "Some of these results are doubtful; see the notes after them.", "structure": {"cell": {"a": 7.723, "b": 3.654, "c": 8.071, "beta": 93.37}, "sites": [["Cr", "2e", 0.0508, 0.25, 0.3991], ["Ni", "2e", 0.15, 0.25, 0.7044], ["Ni", "2e", 0.3497, 0.25, 0.303], ["Ni", "2e", 0.5505, 0.25, 0.8971], ["Ni", "2e", 0.7484, 0.25, 0.4991], ["Ni", "2e", 0.8507, 0.25, 0.7946], ["Ni", "2e", 0.9513, 0.25, 0.0966], ["Zn", "2e", 0.2483, 0.25, 0.0106], ["Zn", "2e", 0.4491, 0.25, 0.6016], ["Zn", "2e", 0.6512, 0.25, 0.1952]], "relaxed_in": "r²SCAN", "before_relaxation": {"source": "a calculated one from the Alexandria database", "space_group": "P2_1/m", "cell": {"a": 6.809, "b": 4.16, "c": 9, "beta": 112.14}, "sites": [["Cr", "2e", 0.0403, 0.25, 0.4201], ["Ni", "2e", 0.1328, 0.25, 0.7194], ["Ni", "2e", 0.3306, 0.25, 0.3249], ["Ni", "2e", 0.5404, 0.25, 0.9263], ["Ni", "2e", 0.7451, 0.25, 0.5251], ["Ni", "2e", 0.8405, 0.25, 0.822], ["Ni", "2e", 0.9388, 0.25, 0.1293], ["Zn", "2e", 0.2285, 0.25, 0.0231], ["Zn", "2e", 0.4481, 0.25, 0.6259], ["Zn", "2e", 0.637, 0.25, 0.2208]]}}, "values": {"formation_energy_eV_per_atom": -0.118, "energy_above_hull_meV_per_atom": 34, "cohesive_energy_eV_per_atom": 3.7, "band_gap_eV": 0.0, "states_at_fermi_level_per_eV_per_atom": 0.78, "unenhanced_sommerfeld_coefficient_mJ_per_K2_per_mol_of_atoms": 1.85, "density_g_per_cm3": 8.77, "volume_Å3_per_atom": 11.37, "magnetic_order": "antiferromagnetic", "kind_of_order_is_decided_in_this_method": true, "net_moment_μB_per_formula_unit": 0.0, "dimensions_of_bonding": 3, "is_polar": false, "nearest_neighbours_Å": {"Ni–Zn": 2.43, "Ni–Ni": 2.46, "Cr–Ni": 2.48}, "neighbours": {"Cr": "10 Ni at 2.48 to 2.55 Å and 2 Cr at 2.60 Å [cuboctahedron]", "Ni1 and Ni4": "5 Ni at 2.46 to 2.61 Å, 4 Zn at 2.49 to 2.54 Å and 3 Cr at 2.50 to 2.54 Å [cuboctahedron]", "Ni2": "5 Zn (1 at 2.44, 3 at 2.49 and 1 at 2.53 Å), 1 Cr at 2.48 Å and 6 Ni (2 at 2.49, 2 at 2.57 and 2 at 2.59 Å) [cuboctahedron]", "Ni3": "7 Zn at 2.47 to 2.56 Å and 5 Ni (1 at 2.51, 2 at 2.59 and 2 at 2.62 Å) [cuboctahedron]", "Ni5": "8 Ni at 2.46 to 2.51 Å, 2 Cr at 2.55 Å and 2 Zn at 2.56 Å [cuboctahedron]", "Ni6": "4 Zn (1 at 2.43, 1 at 2.49 and 2 at 2.51 Å), 7 Ni (3 at 2.51, 2 at 2.54 and 2 at 2.58 Å) and 1 Cr at 2.52 Å [cuboctahedron]", "Zn1": "10 Ni at 2.43 to 2.56 Å and 2 Zn at 2.62 Å [cuboctahedron]", "Zn2 and Zn3": "8 Ni at 2.47 to 2.53 Å and 4 Zn at 2.60 to 2.62 Å [cuboctahedron]"}, "shortest_distances_of_other_pairs_Å": {"Cr–Zn": 3.4}, "lowest_mixture_of_other_formulas": [{"formula": "NiZn", "space_group": "P4/mmm", "share_of_atoms": 0.6, "formation_energy_eV_per_atom": -0.254, "structure_is_from": "the Materials Project"}, {"formula": "Ni", "share_of_atoms": 0.3}, {"formula": "Cr", "share_of_atoms": 0.1}], "energy_above_that_mixture_meV_per_atom": 34}, "notes_on_the_results": {"notes": ["The crystal's relaxation moved far from the starting structure."]}, "run_times": {"relaxation_and_ground_state": ["The learned potential PET-OMat, first guess at the structure, which DFT may not use (20 atoms): 7 s on 4 vCPUs (Intel Xeon).", "r²SCAN single point (20 atoms, 50 k-points, spin-polarised): 25 s on 4 vCPUs (AMD EPYC).", "r²SCAN single point, 40 runs: from 7 s (20 atoms, 144 k-points, light settings) to 6.6 min (40 atoms, 192 k-points, spin-polarised) on 16 vCPUs, summing to 41 min.", "r²SCAN relaxation, 7 runs (spin-polarised): from 43 s (20 atoms, 168 k-points, 5 steps) to 2.6 min (40 atoms, 84 k-points, 8 steps) on 16 vCPUs, summing to 11 min.", "r²SCAN single point with band energies (40 atoms, 192 k-points, bands at 152 k-points, spin-polarised): 6.3 min on 16 vCPUs (Intel Xeon).", "Together these used 16 vCPU-hours."]}}